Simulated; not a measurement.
{"formula": "TaMo3", "space_group": "Immm", "property": "phonon-limited electrical resistivity", "method": {"name": "Harmonic phonons and their coupling to the electrons by linear response in r²SCAN, without spin–orbit coupling, and then the Boltzmann equation, whose result our own script scales to the converged plasma energy", "program": "dft", "known_error": "In our tests it gave 0.35 to 1.6 times the measured resistivities of 37 compounds, and typically 0.85 times."}, "notes": ["Its metals are perfectly ordered here, and a real alloy of them may not be. The resistivity is the ordered model's. Scattering by disorder is left out, and can far outweigh the phonons', so the disordered alloy's may be many times higher.", "The mesh of phonons stands for a supercell 11 Å wide. The electrons' smearing of 0.4 eV, with which the phonons were calculated, can hide a weak charge-density wave. For the sums over the Fermi surface, the phonons and their coupling were interpolated onto a much denser mesh.", "The resistivity that is given without an axis is the inverse of the conductivity's mean over directions, the mean free path is a mean too, and the plasma energy a root mean square.", "Spin–orbit coupling is left out, which may matter with Ta.", "In our tests on 20 superconductors, λ in r²SCAN was typically 1.5 times the value inferred from experiment."], "caution": "Some of these results are doubtful; see the notes after them.", "structure": {"cell": {"a": 3.184, "b": 4.501, "c": 9.013}, "sites": [["Ta", "2a", 0, 0, 0], ["Mo", "2c", 0.5, 0.5, 0], ["Mo", "4j", 0.5, 0, 0.2538]], "relaxed_in": "r²SCAN", "starting_structure": "a calculated one, made by putting other elements into a structure from the Materials Project or the Crystallography Open Database and relaxing it with the learned potential PET-OMat"}, "values": {"resistivity_300K_microohm_cm": 4.7, "resistivity_by_axis_300K_microohm_cm": {"a": 4.5, "b": 4.3, "c": 5.3}, "resistivity_rise_300K_percent_per_K": 0.38, "resistivity_77K_microohm_cm": 0.53, "resistivity_of_8nm_wire_along_best_of_three_axes_300K_microohm_cm": 14, "current_weighted_mean_free_path_300K_nm": 20, "drude_lifetime_300K_fs": 20, "electronic_thermal_conductivity_by_wiedemann_franz_300K_W_per_m_K": 160, "plasma_energy_eV": 7.2, "plasma_energy_by_axis_eV": {"a": 7.3, "b": 7.5, "c": 6.7}, "root_mean_square_fermi_speed_1e6_m_per_s": 0.86, "states_of_both_spins_at_fermi_level_per_eV_per_atom": 0.42, "electron_phonon_coupling_lambda": 0.24, "transport_electron_phonon_coupling": 0.23, "phonon_energy_below_which_half_of_the_transport_coupling_lies_meV": 25, "phonon_energy_below_which_half_of_the_resistivity_at_77K_lies_meV": 21}, "ground_state": {"method": "r²SCAN", "program": "dft", "energy_above_hull_meV_per_atom": 10, "magnetic_order": "none"}, "notes_on_the_results": {"notes": ["In μΩ cm, the resistivity is 1207 times the transport coupling, λ_tr, over the square of the plasma energy in eV, times 0.93 for how fully 300 K excites the phonons, and times 0.95 for the rest: the current favours the states that scatter least, and the bands change within kT of the Fermi level. The rise with temperature and the value at 77 K are by Ziman's formula, which at 77 K lay 10 to 80% above the full Boltzmann equation in our tests.", "The wire is a square one along b, the best of three directions at right angles, whose walls scatter every electron diffusely. Wires in other directions may differ: in our two tests on cubic metals, they gave up to 7% more in NiAl, and about twice as much in ReO₃.", "The mean free path isn't scaled to the converged plasma energy, and its convergence with the mesh for the Fermi surface wasn't checked. With an eighth of the points on the mesh for the Fermi surface, the resistivity comes out within 1%, and the wire's differs by under 1%. The full mesh's density of states is within 3% of the converged one. The phonons' own mesh wasn't refined. At q = (0, 0.5, 0.5) and q = (0.5, 0, 0.5) in the reciprocal axes of the cell that is given, where a distortion would double the primitive cell, the phonons are merely interpolated, so an instability there could be missed.", "The remaining notes are on the crystal's structure and ground state.", "Another structure of this formula, one from Alexandria in space group Imma, lies 8 meV per atom below the crystal."]}, "run_times": {"this_property": ["r²SCAN single point (4 atoms, 128 k-points): 3 s on 4 vCPUs (Intel Xeon 6975P-C).", "r²SCAN relaxation, 2 runs (4 atoms, 4 steps): 9 s (512 k-points) and 26 s (3,456 k-points) on 4 vCPUs.", "r²SCAN DFPT electron–phonon coupling with its ground state, Boltzmann resistivity and Eliashberg equations (4 atoms, 432 k-points, 16-point q-mesh, 8,192-point fine k- and q-mesh): 58 min on 16 vCPUs (Intel Xeon).", "Together these used 15 vCPU-hours."]}}